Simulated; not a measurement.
{"formula": "AgBr", "space_group": "Fm-3m", "property": "an error bar on a formation energy", "method": {"name": "BEEF-vdW's ensemble, starting from the crystal as relaxed in r²SCAN", "program": "VASP 6.6.1", "settings": {"compare": "elements"}, "run_in": "BEEF-vdW", "as_run": ["Energies in BEEF-vdW, by VASP. Each spread is one standard deviation over its ensemble of functionals, with the structures and densities held.", "The crystal was relaxed again in BEEF-vdW, without spin, as its ground state had no moments, and its volume grew by 8.5%."], "by_quantity": ["formation energy: BEEF-vdW, with its ensemble's spread"], "in_general": "The crystal, its elements and competing phases are relaxed in BEEF-vdW, a trained functional with an ensemble of variants (Wellendorff et al., 2012). Of our 124 nonmagnetic compounds, 65% had a measured enthalpy within one spread. BEEF-vdW's formation enthalpies were 0.18 eV per atom too shallow for insulators, 0.12 for carbides, nitrides and borides, and about right for intermetallics. The spread misses errors that all variants share, as in NiO. VASP gives the energies, their parts, forces and stresses, and ASE makes the ensemble's members from the parts. Our own scripts step the structures to their minima, take differences between phases, and work out the members' spread and shares."}, "notes": ["Energies in BEEF-vdW, by VASP. Each spread is one standard deviation over its ensemble of functionals, with the structures and densities held.", "It wasn't set against any competing phase."], "caution": "Some of these results are doubtful; see the notes after them.", "structure": {"cell": {"a": 5.785}, "sites": [["Ag", "4a", 0, 0, 0], ["Br", "4b", 0.5, 0.5, 0.5]], "relaxed_in": "r²SCAN", "starting_structure": "a measured one from the Crystallography Open Database"}, "values": {"formation_energy_in_BEEF-vdW_in_eV_per_atom": "-0.385 (relaxed again to a volume 9% larger than its ground state's)", "spread_of_the_formation_energy_over_BEEF-vdW's_ensemble_in_eV_per_atom": "0.135 (relaxed again to a volume 9% larger than its ground state's)"}, "notes_on_the_results": {"notes": ["The crystal was relaxed again in BEEF-vdW, without spin, as its ground state had no moments, and its volume grew by 8.5%.", "Formation energy: −0.385 eV per atom, with a spread of 0.135, from fcc Ag (space group Fm-3m) and solid Br₂ (space group Cmce).", "In BEEF-vdW the crystal relaxed again to a volume 9% larger than its ground state's. So a difference from a value for the ground state's structure may be partly the structure's."], "on_the_method": {"uncertainty_of_the_calculation": {"formation energy": "0.14 eV per atom"}}}, "run_times": {"this_calculation": ["VASP, BEEF-vdW single point, 2 runs (2 atoms): 9 s (5×5×5 k-mesh, light settings) and 16 s (7×7×7 k-mesh) on 16 vCPUs (AMD EPYC).", "The learned potential PET-OMat, finite-difference Hessian to precondition DFT's relaxation (2 atoms): 8 s on 4 vCPUs (AMD EPYC).", "VASP, BEEF-vdW relaxation (2 atoms, 5×5×5 k-mesh, 5 steps): 48 s on 16 vCPUs (AMD EPYC).", "VASP, BEEF-vdW single point with its error ensemble, 3 runs: from 16 s (1 atom, 18×18×18 k-mesh) to 30 s (4 atoms, 144 k-points) on 16 vCPUs, summing to 64 s.", "Together these used 37 vCPU-minutes."]}}